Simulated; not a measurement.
{"formula": "Ca2Zn4GaGe3", "space_group": "P-4m2", "property": "electric field gradients and quadrupole couplings", "method": {"name": "r²SCAN", "program": "dft", "known_error": "In our tests on 74 crystals, 83 quadrupole couplings of various elements lay typically 10% from the measured ones, and within 25% four times in five, though small ones can be far off."}, "notes": ["The gradients are for atoms at rest. Vzz is the tensor's principal value of largest size. A coupling is the size of eQVzz/h, for the isotope's tabulated quadrupole moment Q (Stone, IAEA, INDC(NDS)-0833, 2021). A site's number counts its element's sites in the structure's order."], "caution": "Some of these results are doubtful; see the notes after them.", "structure": {"cell": {"a": 4.19, "c": 10.763}, "sites": [["Ca", "2g", 0, 0.5, 0.2473], ["Zn", "1a", 0, 0, 0], ["Zn", "1b", 0.5, 0.5, 0], ["Zn", "2g", 0, 0.5, 0.6375], ["Ga", "1c", 0.5, 0.5, 0.5], ["Ge", "1d", 0, 0, 0.5], ["Ge", "2g", 0, 0.5, 0.8627]], "relaxed_in": "r²SCAN", "starting_structure": "a calculated one from the Alexandria database"}, "values": {"sites": {"Ca": {"Vzz_1e21_V_per_m2": 1.08, "asymmetry": 0.42, "isotope": "43Ca", "quadrupole_coupling_size_MHz": 1.06, "highest_NQR_line_MHz": 0.223}, "Zn1": {"Vzz_1e21_V_per_m2": -2.18, "asymmetry": 0.0, "isotope": "67Zn", "quadrupole_coupling_size_MHz": 6.44, "highest_NQR_line_MHz": 1.93}, "Zn2": {"Vzz_1e21_V_per_m2": -2.5, "asymmetry": 0.0, "isotope": "67Zn", "quadrupole_coupling_size_MHz": 7.38, "highest_NQR_line_MHz": 2.21}, "Zn3": {"Vzz_1e21_V_per_m2": -2.61, "asymmetry": 0.51, "isotope": "67Zn", "quadrupole_coupling_size_MHz": 7.71, "highest_NQR_line_MHz": 2.21}, "Ga": {"Vzz_1e21_V_per_m2": -9.1, "asymmetry": 0.0, "Vzz_axis": "along c", "isotope": "69Ga", "quadrupole_coupling_size_MHz": 37.6, "highest_NQR_line_MHz": 18.8}, "Ge1": {"Vzz_1e21_V_per_m2": -8.74, "asymmetry": 0.0, "isotope": "73Ge", "quadrupole_coupling_size_MHz": 41.4, "highest_NQR_line_MHz": 6.9}, "Ge2": {"Vzz_1e21_V_per_m2": null}}}, "ground_state": {"method": "r²SCAN", "program": "dft", "energy_above_hull_meV_per_atom": 2, "magnetic_order": "none"}, "notes_on_the_results": {"notes": ["In 10²¹ V/m², Vzz comes out as +0.29 (asymmetry 0.49) at Ge2. That isn't given as a value, since it changes much with the k-points.", "By Löwdin's projections, Ga's p orbital along the axis of Vzz holds 1.16 electrons, and the two across it 0.75 each on average. These counts move charge from anions to cations, so they compare only between sites with like neighbours, and to about 0.03 electron. In our tests such counts followed large changes of a gradient, but not always those of about 10%.", "At Ca, Zn1, Zn2, Zn3 and Ge1, a coarser mesh of k-points may change the gradient by up to a quarter, or by 0.04 × 10²¹ V/m² where it is small."]}, "run_times": {"this_property": ["r²SCAN single point with electric field gradients (10 atoms, 2,000 k-points): 21 s on 16 vCPUs (AMD EPYC).", "r²SCAN single point with electric field gradients (10 atoms, 968 k-points): 50 s on 4 vCPUs (AMD EPYC).", "r²SCAN single point (10 atoms, 432 k-points): 41 s on 4 vCPUs (AMD EPYC).", "Together these used 12 vCPU-minutes."]}}